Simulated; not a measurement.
{"formula": "NdCrO3", "space_group": "Pnma", "property": "phonon spectrum", "method": {"name": "harmonic phonons by finite displacements in r²SCAN+U", "program": "Our DFT code for the forces and phonopy 4.13 for the interpolation, with our own scripts for the force constants and sums", "known_error": "In our tests of r²SCAN on magnetic insulators, mostly with a U, the highest optical frequency at Γ, without any longitudinal shift, was typically 1% from the measured one and at worst 35% (17 crystals), and the entropy, which lacks the spins' part, up to 22% too low (4)."}, "notes": ["The force constants are from frozen waves at 8 distinct wavevectors, on a superlattice that is at least 10 Å across.", "The LO–TO splitting is from Born charges and ε∞ found by perturbation theory in our DFT code with PBEsol+U, on the crystal as relaxed in PBEsol+U, with a U of 2.8 eV on Cr, so the longitudinal modes and the highest frequency are less sure than the rest.", "The sums over the modes are given whether or not the crystal survives to each temperature, and leave out anharmonicity, thermal expansion and the spins' part.", "The sums also lack the part of the 4f electrons that are held in the core.", "An instability between the calculated wavevectors could be missed, as could a weak one to a uniform strain.", "The Debye temperature is that of a Debye spectrum with the same mean frequency, and can lie far from the usual one, which rests on the sound waves.", "The dispersion's lines are in the reciprocal axes of the conventional cell, and run from Γ up to the wave that doubles the primitive cell. A point with * is interpolated, which is least sure for the lowest branches, and can make a real mode imaginary. At ζ = 0 the longitudinal modes have their shift for that direction.", "Wavevectors q are in the reciprocal axes of the conventional cell.", "Our tests of these vibrations against measurement had no crystal with a partly filled 4f shell in the core.", "The remaining notes are on the crystal's structure and ground state.", "Nd is calculated as trivalent, with its 4f electrons held in the core, so their moment and levels are left out. Its PAW file is pslibrary's, regenerated with an added f projector that was set by agreement with VASP.", "In our tests on oxides, the gap in r²SCAN with a U missed measured ones by 0.5 eV on average, and was about as often too wide as too narrow.", "r²SCAN+U can choose the wrong magnetic order, or give one to a crystal that really has none."], "structure": {"cell": {"a": 5.517, "b": 7.714, "c": 5.428}, "sites": [["Nd", "4c", 0.0456, 0.25, 0.4895], ["Cr", "4a", 0, 0, 0], ["O", "4c", 0.4816, 0.25, 0.5805], ["O", "8d", 0.2113, 0.543, 0.7105]], "relaxed_in": "r²SCAN+U (U = 1 eV on Cr)", "starting_structure": "a measured one from the Crystallography Open Database"}, "values": {"has_imaginary_modes": false, "highest_frequency_cm-1": 722, "optical_frequencies_at_gamma_cm-1": [95, 99, 109, 132, 135, 145, 146, 156, 172, 184, 185, 193, 196, 202, 204, 229, 239, 261, 279, 300, 302, 312, 316, 327, 333, 345, 351, 358, 368, 370, 372, 373, 378, 383, 405, 409, 421, 436, 443, 450, 458, 458, 462, 509, 536, 541, 543, 543, 551, 555, 563, 571, 575, 576, 676, 702, 721], "frequencies_at_zone_boundary_cm-1": {"q = (0, 1/2, 0)": [74, 74, 75, 75, 122, 122, 122, 122, 144, 144, 147, 147, 184, 184, 188, 188, 223, 223, 253, 253, 260, 260, 301, 301, 313, 313, 330, 330, 347, 347, 357, 357, 369, 369, 386, 386, 389, 389, 422, 422, 445, 445, 457, 457, 489, 489, 512, 512, 539, 539, 555, 555, 569, 569, 573, 573, 691, 691, 715, 715], "q = (1/2, 0, 1/2)": [75, 75, 91, 91, 110, 110, 122, 122, 125, 125, 152, 152, 200, 200, 213, 213, 241, 241, 261, 261, 282, 282, 283, 283, 294, 294, 312, 312, 328, 328, 369, 369, 383, 383, 388, 388, 393, 393, 413, 413, 444, 444, 446, 446, 512, 512, 535, 535, 538, 538, 554, 554, 555, 555, 576, 576, 674, 674, 704, 704], "q = (1/2, 1/2, 1/2)": [86, 86, 86, 86, 109, 109, 109, 109, 139, 139, 139, 139, 230, 230, 230, 230, 248, 248, 248, 248, 263, 263, 263, 263, 310, 310, 310, 310, 344, 344, 344, 344, 389, 389, 389, 389, 406, 406, 406, 406, 440, 440, 440, 440, 528, 528, 528, 528, 543, 543, 543, 543, 572, 572, 572, 572, 695, 695, 695, 695], "q = (0, 0, 1/2)": [90, 90, 94, 94, 103, 103, 124, 124, 134, 134, 144, 144, 199, 199, 223, 223, 244, 244, 254, 254, 259, 259, 276, 276, 285, 285, 331, 331, 338, 338, 348, 348, 382, 382, 388, 388, 402, 402, 406, 406, 436, 436, 440, 440, 517, 517, 535, 535, 550, 550, 559, 559, 565, 565, 571, 571, 698, 698, 711, 711], "q = (1/2, 1/2, 0)": [92, 92, 92, 92, 109, 109, 109, 109, 139, 139, 139, 139, 226, 226, 226, 226, 240, 240, 240, 240, 282, 282, 282, 282, 307, 307, 307, 307, 351, 351, 351, 351, 377, 377, 377, 377, 412, 412, 412, 412, 442, 442, 442, 442, 506, 506, 506, 506, 565, 565, 565, 565, 568, 568, 568, 568, 708, 708, 708, 708], "q = (0, 1/2, 1/2)": [93, 93, 103, 103, 110, 110, 119, 119, 129, 129, 135, 135, 214, 214, 223, 223, 250, 250, 251, 251, 271, 271, 275, 275, 294, 294, 296, 296, 349, 349, 357, 357, 374, 374, 382, 382, 400, 400, 409, 409, 434, 434, 442, 442, 520, 520, 526, 526, 562, 562, 562, 562, 569, 569, 570, 570, 708, 708, 712, 712], "q = (1/2, 0, 0)": [93, 93, 93, 93, 110, 110, 121, 121, 134, 134, 137, 137, 196, 196, 233, 233, 234, 234, 250, 250, 259, 259, 300, 300, 306, 306, 321, 321, 332, 332, 367, 367, 373, 373, 385, 385, 392, 392, 432, 432, 436, 436, 449, 449, 495, 495, 521, 521, 551, 551, 563, 563, 570, 570, 570, 570, 697, 697, 708, 708]}, "dispersion_cm-1": {"(ζ, 0, 0)": {"ζ = 0": [0, 0, 0, 95, 99, 109, 134, 135, 145, 146, 156, 172, 184, 185, 196, 202, 204, 225, 229, 239, 261, 280, 300, 302, 312, 318, 327, 333, 345, 351, 358, 368, 370, 372, 373, 378, 405, 409, 421, 436, 438, 443, 450, 458, 462, 473, 509, 536, 542, 543, 551, 555, 563, 571, 575, 576, 676, 678, 702, 721], "ζ = 1/4*": [56, 58, 72, 99, 109, 114, 124, 129, 140, 142, 144, 153, 184, 203, 208, 215, 217, 237, 241, 244, 248, 267, 291, 312, 313, 317, 323, 327, 345, 353, 354, 360, 366, 368, 378, 385, 400, 402, 425, 438, 439, 440, 446, 457, 472, 482, 518, 534, 547, 550, 552, 554, 564, 571, 575, 577, 685, 686, 702, 721], "ζ = 1/2": [93, 93, 93, 93, 110, 110, 121, 121, 134, 134, 137, 137, 196, 196, 233, 233, 234, 234, 250, 250, 259, 259, 300, 300, 306, 306, 321, 321, 332, 332, 367, 367, 373, 373, 385, 385, 392, 392, 432, 432, 436, 436, 449, 449, 495, 495, 521, 521, 551, 551, 563, 563, 570, 570, 570, 570, 697, 697, 708, 708]}, "(0, ζ, 0)": {"ζ = 0": [0, 0, 0, 95, 99, 109, 132, 135, 145, 146, 156, 172, 185, 193, 196, 202, 204, 223, 229, 239, 261, 279, 300, 302, 312, 316, 327, 333, 345, 351, 368, 370, 372, 373, 375, 378, 383, 405, 409, 436, 443, 450, 458, 458, 462, 475, 509, 536, 541, 543, 543, 551, 563, 571, 575, 576, 676, 682, 702, 721], "ζ = 1/4*": [40, 41, 74, 94, 94, 109, 131, 133, 142, 144, 153, 163, 185, 186, 193, 195, 213, 224, 236, 243, 273, 278, 285, 300, 309, 319, 325, 343, 343, 350, 361, 362, 369, 373, 380, 380, 387, 399, 413, 431, 443, 448, 457, 457, 471, 488, 503, 532, 537, 541, 549, 556, 561, 572, 574, 575, 684, 687, 706, 721], "ζ = 1/2": [74, 74, 75, 75, 122, 122, 122, 122, 144, 144, 147, 147, 184, 184, 188, 188, 223, 223, 253, 253, 260, 260, 301, 301, 313, 313, 330, 330, 347, 347, 357, 357, 369, 369, 386, 386, 389, 389, 422, 422, 445, 445, 457, 457, 489, 489, 512, 512, 539, 539, 555, 555, 569, 569, 573, 573, 691, 691, 715, 715]}, "(0, 0, ζ)": {"ζ = 0": [0, 0, 0, 95, 99, 109, 132, 135, 145, 146, 156, 172, 184, 193, 196, 202, 204, 223, 229, 239, 261, 279, 300, 303, 312, 316, 327, 343, 345, 351, 358, 368, 370, 372, 377, 378, 383, 409, 409, 421, 443, 450, 458, 458, 462, 509, 510, 536, 541, 543, 543, 551, 555, 571, 575, 576, 676, 680, 702, 721], "ζ = 1/4*": [54, 58, 93, 95, 101, 105, 128, 130, 138, 140, 150, 153, 186, 203, 206, 215, 220, 225, 237, 244, 255, 272, 282, 293, 315, 315, 317, 337, 339, 352, 357, 361, 366, 377, 383, 386, 386, 400, 416, 419, 429, 445, 447, 447, 489, 521, 526, 536, 542, 547, 550, 554, 557, 570, 573, 577, 686, 688, 702, 722], "ζ = 1/2": [90, 90, 94, 94, 103, 103, 124, 124, 134, 134, 144, 144, 199, 199, 223, 223, 244, 244, 254, 254, 259, 259, 276, 276, 285, 285, 331, 331, 338, 338, 348, 348, 382, 382, 388, 388, 402, 402, 406, 406, 436, 436, 440, 440, 517, 517, 535, 535, 550, 550, 559, 559, 565, 565, 571, 571, 698, 698, 711, 711]}}, "density_of_states": {"bin_width_cm-1": 40, "percent_of_modes": [0, 2, 10, 8, 1, 8, 8, 8, 6, 11, 7, 4, 4, 9, 7, 0, 0, 6, 0]}, "mean_frequency_cm-1": 353, "mean_frequency_by_element_cm-1": {"Nd": 138, "Cr": 328, "O": 433}, "debye_temperature_of_the_mean_frequency_K": 678, "widest_gap_cm-1": 96, "branch_groups": [{"branches": 12, "range_cm-1": [0, 172], "kinetic_energy_percent": {"Nd": 86}}, {"branches": 44, "range_cm-1": [184, 578], "kinetic_energy_percent": {"O": 71, "Cr": 25}}, {"branches": 4, "range_cm-1": [674, 722], "kinetic_energy_percent": {"O": 93}}], "zero_point_energy_meV_per_atom": 65.7, "vibrational_free_energy_meV_per_atom": {"50 K": 66, "100 K": 64, "200 K": 56, "298 K": 40, "600 K": -44, "1000 K": -212}, "vibrational_entropy_J_per_K_mol_atoms": {"50 K": 1.1, "100 K": 4.3, "200 K": 11.9, "298 K": 18.8, "600 K": 33.9, "1000 K": 46.1}, "isochoric_heat_capacity_J_per_K_mol_atoms": {"50 K": 2.6, "100 K": 7.3, "200 K": 15.1, "298 K": 19.2, "600 K": 23.2, "1000 K": 24.3}, "isochoric_specific_heat_at_298_K_J_per_g_K": 0.394, "mean_on_site_force_constant_N_per_m": {"Nd": 207, "Cr": 373, "O": 198}, "rms_displacement_along_one_axis_at_298_K_Å": {"Nd": 0.065, "Cr": 0.053, "O": 0.073}, "rms_displacement_along_one_axis_at_0_K_Å": {"Nd": 0.032, "Cr": 0.034, "O": 0.054}, "rms_displacement_by_axis_at_298_K_Å": {"Nd": {"a": 0.067, "b": 0.063, "c": 0.065}, "Cr": {"a": 0.053, "b": 0.052, "c": 0.053}, "O": {"a": 0.075, "b": 0.073, "c": 0.072}}}, "ground_state": {"method": "r²SCAN+U", "program": "our DFT code", "energy_above_hull_meV_per_atom": 0, "magnetic_order_without_4f_moments": "antiferromagnetic"}, "notes_on_the_results": {"notes": ["The optical frequencies at Γ are without the shift of the longitudinal modes, which takes none above the highest.", "The zone's boundary is listed only where a wave doubles the cell. The softest mode there has 73% of its kinetic energy on Nd, 14% on Cr and 14% on O, and moves the atoms mostly along c. Nd moves furthest.", "The forces are those of its calculated antiferromagnetic order at 0 K."]}, "run_times": {"this_property": ["Our DFT code, r²SCAN+U single point, 81 runs (spin-polarised): from 15 s (20 atoms, 64 k-points) to 60 s (40 atoms, 32 k-points) on 16 vCPUs (AMD EPYC), summing to 56 min.", "Our DFT code, PBEsol+U single point (20 atoms, 36 k-points, spin-polarised): 18 s on 4 vCPUs (AMD EPYC).", "Our DFT code, PBEsol+U single point (20 atoms, 200 k-points, spin-polarised): 27 s on 16 vCPUs (AMD EPYC).", "Our DFT code, PBEsol+U relaxation (20 atoms, 36 k-points, spin-polarised, 6 steps): 34 s on 16 vCPUs (AMD EPYC).", "Our DFT code, PBEsol+U single point with band energies, 2 runs (20 atoms, 200 k-points, spin-polarised): 28 s (bands at 51 k-points) and 29 s (bands at 101 k-points) on 16 vCPUs (AMD EPYC).", "Our DFT code, PBEsol+U DFPT permittivity and Born charges with their ground state (20 atoms, 72 k-points, 288-point k-mesh for the field's response in a reduced basis, spin-polarised): 4.5 min on 16 vCPUs (AMD EPYC).", "phonopy, phonon spectrum and thermal properties from given force constants (20 atoms): 4 s on 4 vCPUs (AMD EPYC).", "phonopy, phonon density of states from given force constants (20 atoms): 2 s on 4 vCPUs (AMD EPYC).", "phonopy, phonon dispersion from given force constants (20 atoms): 1 s on 4 vCPUs (AMD EPYC).", "Together these used 17 vCPU-hours."]}}